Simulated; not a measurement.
{"formula": "CdC10N2H8I2", "space_group": "Cmmm", "property": "surface energy and band edges", "of": {"face": "(0 1 0)", "termination": "H2I, with 2 H at 0.10 Å beneath it as cut"}, "method": {"name": "r²SCAN+rVV10 on a slab, with HSE06 for the band edges that are marked so", "program": "dft", "known_error": "In our tests on ten faces, ionisation energies were on average 0.4 eV off in HSE06 and 0.8 in r²SCAN, and up to 1.1 and 1.7 too low (MgO), and seven faces' affinities 0.3 and 0.4 eV off on average, and up to 0.9 and 1.2; the surface energy is untested."}, "notes": ["The band edges are the crystal's own, and leave out the face's states in the gap.", "Layers, chains or molecules can stay where the learned potential left them, with forces under the limit, so the outer atoms' moves are unsure.", "The cut breaks no bond between nearest neighbours.", "The slab is bare and stoichiometric. A learned potential (PET-OMat) chose its cut and starting positions, from which r²SCAN+rVV10 relaxed it, with its middle held. A reconstruction may have been missed.", "The remaining notes are on the crystal's structure and ground state.", "The gap in r²SCAN+rVV10 is typically 20 to 30% too narrow, by our tests.", "With spin–orbit coupling a gap in r²SCAN+rVV10 is usually too narrow, so it needn't be nearer the real one than the gap without."], "structure": {"cell": {"a": 11.78, "b": 13.044, "c": 4.134}, "sites": [["N", "4g", 0.1993, 0, 0], ["H", "8p", 0.0841, 0.3344, 0], ["H", "8p", 0.2077, 0.1576, 0], ["Cd", "2a", 0, 0, 0], ["C", "4g", 0.4373, 0, 0], ["C", "8p", 0.1249, 0.4087, 0], ["C", "8p", 0.2422, 0.4122, 0], ["I", "4j", 0, 0.1659, 0.5]], "relaxed_in": "r²SCAN+rVV10", "starting_structure": "a measured one from the Crystallography Open Database", "slab": {"atoms": 69, "thickness_A": 19.6, "surface_cell": {"a": 4.13, "b": 11.78, "gamma": 90.0}}}, "values": {"surface_energy_J_per_m2": 0.12, "cleavage_energy_meV_per_A2": 15.6, "ionisation_energy_eV": 5.43, "electron_affinity_eV": 3.54, "ionisation_energy_hse06_eV": 5.73, "electron_affinity_hse06_eV": 3.19, "gap_at_face_eV": 1.6, "filled_surface_states_above_valence_top_eV": 0.18, "empty_surface_states_below_conduction_bottom_eV": 0.11, "tensile_surface_stress_averaged_over_directions_N_per_m": -0.1, "outer_atoms_move_out_from_slab_middle_A": {"I": -0.01, "H": 0.0}}, "ground_state": {"method": "r²SCAN+rVV10", "program": "dft", "energy_above_hull_meV_per_atom": 194, "magnetic_order": "none"}, "notes_on_the_results": {"notes": ["The values leave out spin–orbit coupling, which takes the crystal's gap from 1.88 to 1.78 eV, and can move both band edges."]}, "run_times": {"this_property": ["The learned potential PET-OMat, first guess at the structure, which DFT may not use (23 atoms): 7 s on 4 vCPUs (AMD EPYC).", "The learned potential PET-OMat, screening and relaxations of candidate slabs, 4 runs: from 16 s (at most 128 atoms) to 9.2 min (at most 128 atoms, 12 faces) on 16 vCPUs (Intel Xeon), summing to 20 min.", "r²SCAN+rVV10 relaxation in a fixed cell, 6 runs (cell with vacuum): from 27 s (46 atoms, 8 k-points, 6 steps) to 3.1 min (207 atoms, 4 k-points, 17 steps) on 16 vCPUs, summing to 8.1 min.", "r²SCAN+rVV10 single point, 9 runs: from 9 s (46 atoms, 10 k-points, cell with vacuum) to 2.6 min (207 atoms, 4 k-points, cell with vacuum) on 16 vCPUs, summing to 6.3 min.", "r²SCAN+rVV10 single point, 3 runs: from 19 s (23 atoms, 63 k-points) to 49 s (46 atoms, 6 k-points, cell with vacuum) on 4 vCPUs (Intel Xeon), summing to 88 s.", "r²SCAN+rVV10 single point with band energies, 3 runs (cell with vacuum): from 31 s (69 atoms, 10 k-points, bands at 21 k-points) to 2.8 min (207 atoms, 4 k-points, bands at 10 k-points) on 16 vCPUs (Intel Xeon), summing to 5.2 min.", "r²SCAN+rVV10 single point with band energies, 2 runs (23 atoms, bands at 1 k-point): 16 s (45 k-points) and 18 s (32 k-points) on 4 vCPUs (Intel Xeon).", "HSE06 single point with band energies (23 atoms, 32 k-points, bands at 2 k-points): 23 s on 16 vCPUs (AMD EPYC).", "HSE06 single point, 3 runs (cell with vacuum): from 47 s (46 atoms, 6 k-points) to 2.5 min (138 atoms, 2 k-points) on 16 vCPUs, summing to 5.5 min.", "Together these used 12 vCPU-hours.", "These runs were for 3 cuts of its faces together."]}}